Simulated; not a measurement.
{"material": "Fm-3m ThGe(100) on P6/mmm YGa₂(10-11)", "family": "joints between two conductors", "design": {"substrate": "YGa2", "film": "ThGe", "fit": 1}, "method": "One abrupt interface between two stoichiometric slabs in vacuum, at 0 K, with the film strained to the substrate. Indices are on the axes of each space group's standard setting. Each crystal was relaxed beforehand in r²SCAN+rVV10 in VASP. The learned potential PET-MAD ranked its faces and endings, and with D3 chose the arrangement, and but for magnetic metals and some other magnets set the film's thinning and inner displacements and each slab's far face, which DFT holds as they are. r²SCAN+rVV10 in our DFT code (PAW, 480 eV, dipole correction) relaxed up to 6 Å on each side of the interface, and the same atoms of each slab alone, for up to three pairs of endings. The values are those of the pair with the highest work of separation less the cost of its two cuts, which is the potential's less what the bare slabs gain in DFT.", "check_against_measurements": {"summary": "The works were compared with published values for 30 pairs. The 6 pairs of solid elements, whose values rest on estimated surface energies, were 0.27 J/m² off (root mean square), but the 24 of a metal on a carbide, nitride or boride, mostly measured as liquid drops and then raised by 28% (the median by which the solid metals' calculated surface energies exceed their liquids' measured surface tensions), were 1.3 J/m² too high on average, and their differences hardly beat predicting none (1.15 against 1.26 J/m²). The work functions of 41 faces, nearly all of elements, were 0.31 eV off, and 0.11 eV too low on average. Works between other compounds, and the distance, are unchecked. About a fifth of the library was added after this comparison: most of its magnets, ordered alloys and semimetals, every crystal of over 24 atoms, and those with Pr, Nd or a noble gas.", "properties": {"work of separation": {"bar": "missed, with an error in a change of 1.18 J/m², against a bar of 0.45 and 1.44 for predicting no change", "least_change_taken_as_resolved": "1.45 J/m²"}, "contact potential": {"bar": "missed, with an error in a change of 0.41 eV, against a bar of 0.30 and 0.82 for predicting no change", "least_change_taken_as_resolved": "0.45 eV"}}}, "warnings": ["Nothing tests how far the two crystals would react in time, or whether this interface could be grown. Other faces, endings or oxygen contents can give very different values."], "substrate": {"formula": "YGa2", "space_group": "P6/mmm", "lattice_lengths_A": [4.164, 4.164, 4.111], "face": "(10-11)", "cells_in_the_ending": 1, "outer_planes_before_relaxing": "Ga, Y at 0.5 Å, Ga at 0.9 Å, Ga at 2.7 Å", "on_the_relaxed_bare_face": "each element's outermost atom lies at a depth of 0.0 Å for Ga and 0.4 Å for Y", "bare_work_function_eV": 4.16}, "film": {"formula": "ThGe", "space_group": "Fm-3m", "lattice_lengths_A": [6.074, 6.074, 6.074], "face": "(100)", "cells_in_the_ending": 1, "outer_planes_before_relaxing": "ThGe, ThGe at 3.0 Å", "on_the_relaxed_bare_face": "each element's outermost atom lies at a depth of 0.0 Å for Ge and 0.1 Å for Th", "note": "The lattice lengths are the unstrained crystal's, and the bare levels the strained film's.", "bare_work_function_eV": 3.85}, "fit": "5 cells of ThGe(100) on 4 of YGa₂(10-11), with [011] along [1-210], in 91.1 Å² and 100 atoms; the film is strained by +1.8% and −3.1% in the plane and +0.4% along its normal", "values": {"work_of_separation_J_per_m2": 1.8, "shortest_distance_across_A": 2.48, "contact_potential_eV": -0.3}, "standard_errors": {}, "definitions": {"work_of_separation_J_per_m2": "The energy to part the interface into two relaxed slabs, with the film still strained.", "shortest_distance_across_A": "The shortest distance between an atom of the substrate and one of the film.", "contact_potential_eV": "The film's work function less the substrate's, on the bare faces that join."}, "search": ["the learned potential PET-MAD, with D3's dispersion, relaxed 32 placings, and has a work of separation of 1.80 J/m² for this one", "YGa₂ ends, before relaxing and in one cell of its face, in Ga, Y at 0.5 Å, Ga at 0.9 Å, Ga at 2.7 Å", "ThGe ends, before relaxing and in one cell of its face, in ThGe, ThGe at 3.0 Å"], "other_endings": [], "bonding": "shortest distance across 2.48 Å (Ge–Ga, the film's atom first); contacts within 1.17 times their covalent radii and 0.7 Å of both atoms' shortest: Ge–Ga 3.3 per nm² at 2.48–2.80 Å, Ge–Y 4.4 per nm² at 2.84–3.36 Å, Th–Ga 6.6 per nm² at 2.97–3.80 Å, Th–Y 4.4 per nm² at 3.33–3.66 Å", "structure": {"cell_A": [[4.164, 0.0, 0.0], [0.0, 21.873, 0.0], [0.0, 0.0, 38.4]], "symbols": "Ga Y Ga Ga Y Ga Ga Y Ga Ga Y Ga Ga Y Ga Ga Y Ga Ga Y Ga Ga Y Ga Ga Y Ga Ga Y Ga Ga Y Ga Ga Y Ga Ga Y Ga Ga Y Ga Ga Y Ga Ga Y Ga Ga Y Ga Ga Y Ga Ga Y Ga Ga Y Ga Th Ge Th Ge Th Ge Th Ge Th Ge Th Ge Th Ge Th Ge Th Ge Th Ge Th Ge Th Ge Th Ge Th Ge Th Ge Th Ge Th Ge Th Ge Th Ge Th Ge", "substrate_atoms": 60, "positions_from_the_learned_potential_A": [[2.07, 14.28, 7.66], [4.15, 12.26, 8.05], [4.15, 15.42, 8.31], [2.08, 11.53, 10.24], [2.08, 14.74, 10.74], [4.16, 12.38, 11.17], [4.16, 13.99, 12.96], [2.08, 11.65, 13.41], [2.08, 14.78, 13.86], [2.09, 16.28, 15.74], [0.01, 14.05, 16.19], [2.09, 11.9, 16.51], [2.09, 13.23, 18.73], [0.01, 11.0, 18.77], [0.01, 14.56, 19.24], [4.15, 19.75, 7.66], [2.07, 17.73, 8.05], [2.07, 20.88, 8.31], [4.16, 17.0, 10.24], [4.16, 20.21, 10.74], [2.08, 17.85, 11.17], [2.08, 19.45, 12.96], [-0.0, 17.12, 13.41], [0.0, 20.25, 13.86], [0.0, 0.09, 15.53], [2.09, 19.39, 15.9], [0.0, 17.29, 16.53], [0.01, 18.87, 18.56], [2.09, 16.64, 18.7], [2.09, 20.17, 18.66], [2.07, 3.34, 7.66], [4.15, 1.32, 8.05], [4.15, 4.48, 8.31], [2.08, 0.6, 10.24], [2.08, 3.81, 10.74], [4.16, 1.44, 11.17], [4.16, 3.05, 12.96], [2.08, 0.71, 13.41], [2.08, 3.84, 13.86], [2.09, 5.46, 15.65], [0.0, 3.09, 16.12], [2.08, 0.49, 16.69], [2.09, 2.33, 18.31], [0.0, 0.17, 18.87], [0.01, 3.21, 19.19], [4.15, 8.81, 7.66], [2.07, 6.79, 8.05], [2.07, 9.95, 8.31], [4.16, 6.06, 10.24], [4.16, 9.28, 10.74], [2.08, 6.91, 11.17], [2.08, 8.52, 12.96], [-0.0, 6.18, 13.41], [0.0, 9.31, 13.86], [0.01, 10.85, 15.75], [2.09, 8.59, 16.22], [0.0, 6.29, 16.58], [0.01, 7.65, 18.67], [2.09, 5.34, 18.69], [2.09, 8.92, 19.3], [0.01, 0.12, 30.56], [2.1, 2.3, 30.74], [2.09, 2.31, 27.61], [0.01, 0.12, 27.62], [0.01, 0.12, 24.64], [2.09, 2.34, 24.57], [2.1, 2.28, 21.61], [0.01, 0.08, 21.68], [0.01, 17.62, 30.56], [2.1, 19.8, 30.74], [2.09, 19.8, 27.61], [0.01, 17.62, 27.62], [0.01, 17.6, 24.62], [2.09, 19.77, 24.57], [2.1, 19.75, 21.61], [0.01, 17.51, 20.99], [0.01, 13.24, 30.56], [2.1, 15.43, 30.74], [2.09, 15.43, 27.61], [0.01, 13.24, 27.62], [0.01, 13.25, 24.63], [2.09, 15.44, 24.62], [2.09, 15.31, 21.74], [0.01, 13.16, 21.44], [0.01, 8.87, 30.56], [2.1, 11.05, 30.74], [2.09, 11.05, 27.61], [0.01, 8.87, 27.62], [0.01, 8.89, 24.63], [2.09, 11.07, 24.65], [2.09, 11.07, 21.76], [0.01, 8.95, 21.37], [0.01, 4.49, 30.56], [2.1, 6.68, 30.74], [2.09, 6.68, 27.61], [0.01, 4.49, 27.62], [0.01, 4.51, 24.6], [2.09, 6.7, 24.62], [2.09, 6.79, 21.77], [0.01, 4.63, 21.2]], "relaxed_positions_A": [[2.07, 14.28, 7.66], [4.15, 12.26, 8.05], [4.15, 15.42, 8.31], [2.08, 11.53, 10.24], [2.08, 14.74, 10.74], [4.16, 12.38, 11.17], [4.16, 13.99, 12.96], [2.08, 11.65, 13.41], [2.08, 14.78, 13.86], [2.08, 16.33, 15.7], [0.0, 14.06, 16.22], [2.08, 11.86, 16.51], [2.08, 13.22, 18.64], [0.0, 10.97, 18.77], [0.0, 14.42, 19.36], [4.15, 19.75, 7.66], [2.07, 17.73, 8.05], [2.07, 20.88, 8.31], [4.16, 17.0, 10.24], [4.16, 20.21, 10.74], [2.08, 17.85, 11.17], [2.08, 19.45, 12.96], [0.0, 17.12, 13.41], [0.0, 20.25, 13.86], [0.0, 0.1, 15.54], [2.08, 19.41, 15.91], [0.0, 17.25, 16.62], [0.0, 18.79, 18.72], [2.08, 16.59, 18.73], [2.08, 20.08, 18.68], [2.07, 3.34, 7.66], [4.15, 1.32, 8.05], [4.15, 4.48, 8.31], [2.08, 0.6, 10.24], [2.08, 3.81, 10.74], [4.16, 1.44, 11.17], [4.16, 3.05, 12.96], [2.08, 0.71, 13.41], [2.08, 3.84, 13.86], [2.08, 5.45, 15.67], [0.0, 3.11, 16.14], [2.08, 0.57, 16.66], [2.08, 2.3, 18.36], [0.0, 0.09, 18.87], [0.0, 3.16, 19.26], [4.15, 8.81, 7.66], [2.07, 6.79, 8.05], [2.07, 9.95, 8.31], [4.16, 6.06, 10.24], [4.16, 9.28, 10.74], [2.08, 6.91, 11.17], [2.08, 8.52, 12.96], [0.0, 6.18, 13.41], [0.0, 9.31, 13.86], [0.0, 10.85, 15.73], [2.08, 8.58, 16.23], [0.0, 6.27, 16.62], [0.0, 7.64, 18.73], [2.08, 5.3, 18.71], [2.08, 8.92, 19.32], [0.01, 0.11, 30.62], [2.09, 2.3, 30.8], [2.09, 2.3, 27.67], [0.0, 0.11, 27.68], [0.01, 0.11, 24.67], [2.09, 2.31, 24.64], [2.09, 2.24, 21.64], [0.0, 0.07, 21.71], [0.01, 17.61, 30.62], [2.09, 19.79, 30.8], [2.09, 19.8, 27.67], [0.0, 17.61, 27.68], [0.01, 17.61, 24.62], [2.09, 19.78, 24.64], [2.09, 19.74, 21.64], [0.0, 17.49, 21.19], [0.01, 13.23, 30.62], [2.09, 15.42, 30.8], [2.09, 15.42, 27.67], [0.0, 13.24, 27.68], [0.01, 13.23, 24.69], [2.09, 15.43, 24.69], [2.09, 15.31, 21.81], [0.0, 13.17, 21.61], [0.01, 8.86, 30.62], [2.09, 11.05, 30.8], [2.09, 11.05, 27.67], [0.0, 8.86, 27.68], [0.01, 8.86, 24.65], [2.09, 11.04, 24.7], [2.09, 11.09, 21.78], [0.01, 8.97, 21.46], [0.01, 4.49, 30.62], [2.09, 6.67, 30.8], [2.09, 6.67, 27.67], [0.0, 4.49, 27.68], [0.01, 4.47, 24.63], [2.09, 6.67, 24.66], [2.09, 6.78, 21.76], [0.0, 4.59, 21.29]], "largest_force_eV_per_A": 0.011}, "run_times": ["structure search with the learned potential PET-MAD and D3 (100 atoms): 90 s on 16 vCPUs (Intel Xeon).", "r²SCAN+rVV10 relaxation of a slab in our DFT code, 3 runs (40 to 100 atoms): 62 to 625 s each on 16 vCPUs (Intel Xeon).", "r²SCAN+rVV10 single point of a slab in our DFT code, 3 runs (40 to 100 atoms): 43 to 296 s each on 16 vCPUs (Intel Xeon)."]}